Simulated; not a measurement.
{"formula": "Ba3Si6O12N2", "space_group": "P-3", "property": "lattice thermal conductivity", "of": {"temperature_K": 600}, "method": {"name": "the phonons' Boltzmann equation with three-phonon, four-phonon and isotope scattering, and wave-like tunnelling between branches, on forces from r²SCAN", "program": "The DFT code, phono3py 4.13 and FourPhonon 1.3, with our own scripts for the force constants", "known_error": "In our test of r²SCAN near 300 K on 44 crystals that are bonded in three dimensions, it lay typically 13% above single crystals' measured values and 50% above polycrystals', and one in ten was off by a factor of 2."}, "notes": ["The crystal is taken as perfectly ordered, and any mixing of its elements on one kind of site, as in a solid solution, would usually lower the conductivity, and greatly if their masses differ widely.", "The conductivity is a mean over directions, for the perfect lattice as it is at 0 K, whether or not that survives to this temperature.", "The force constants were fitted to the forces in 62 randomly displaced supercells, with Born charges found by perturbation theory with r²SCAN.", "The strongest bonds set the cubic forces' share, which says little of a loosely held atom.", "The carriers' medians are weighted by the heat that each mode carries, and that of the free path needn't be the product of the other two. These medians follow whichever modes still carry the heat, so more scattering can raise them.", "Branches are counted from the lowest at each wavevector.", "The phonons' mesh has 343 wavevectors, and a listed mode's share of the heat is that of all its equivalent wavevectors together. The modes nearest Γ also stand for the longer waves that the mesh misses, so their shares, and those of the lowest frequencies, depend on the mesh.", "Tunnelling between branches is in the conductivity, and is left out of the shares of the heat and of the medians.", "The grains' walls are taken to scatter every phonon. The values by axis within one grain have the bulk crystal's tunnelling.", "An element's sites are numbered in the order in which the structure lists them.", "Wavevectors q are in the reciprocal axes of the conventional cell.", "The remaining notes are on the crystal's structure and ground state.", "The gap in r²SCAN is typically 20 to 30% too narrow, by our tests."], "values": {"conductivity_W_per_m_K": 2.0, "conductivity_by_axis_W_per_m_K": {"a": 2.3, "b": 2.3, "c": 1.2}, "isotopically_pure_conductivity_W_per_m_K": 2.0, "conductivity_in_100_nm_grains_W_per_m_K": 1.8, "conductivity_by_axis_within_one_100_nm_grain_W_per_m_K": {"a": 2.2, "b": 2.2, "c": 1.0}, "frequency_below_which_heat_is_carried_in_100_nm_grains_cm-1": {"50%": 106, "90%": 614}, "percent_of_heat_by_the_lowest_three_branches_in_100_nm_grains": 41, "lattice_thermal_diffusivity_mm2_per_s": 0.75, "isochoric_heat_capacity_MJ_per_m3_K": 2.6, "heat_carriers": {"median_free_path_nm": 2.5, "median_speed_km_per_s": 2.3, "median_lifetime_ps": 1.9, "percent_of_heat_capacity_that_carries_half_the_heat": 2.6}, "frequency_below_which_heat_is_carried_cm-1": {"50%": 79, "90%": 580}, "percent_of_heat_by_frequency_cm-1": {"0 to 100": 55, "100 to 200": 11, "200 to 300": 6, "300 to 400": 6, "400 to 500": 10, "500 to 600": 3, "600 to 700": 3, "700 to 800": 1, "over 800": 4}, "percent_of_heat_by_branch": {"1": 18, "2": 15, "3": 15, "4": 2, "5": 2, "6": 2, "7 to 69": 47}, "modes_that_carry_the_most_heat": [{"branch": 3, "at": "q = (1/7, 0, 0)", "equivalent_wavevectors": 6, "frequency_cm-1": 45, "speed_km_per_s": 5.4, "lifetime_ps": 6.8, "percent_of_heat": 5.9}, {"branch": 1, "at": "q = (1/7, 0, 0)", "equivalent_wavevectors": 6, "frequency_cm-1": 20, "speed_km_per_s": 3.0, "lifetime_ps": 18, "percent_of_heat": 4.8}, {"branch": 3, "at": "q = (0, 0, 1/7)", "equivalent_wavevectors": 2, "frequency_cm-1": 39, "speed_km_per_s": 5.0, "lifetime_ps": 14, "percent_of_heat": 3.8}, {"branch": 2, "at": "q = (1/7, 0, 0)", "equivalent_wavevectors": 6, "frequency_cm-1": 28, "speed_km_per_s": 3.6, "lifetime_ps": 8.3, "percent_of_heat": 3.2}, {"branch": 1, "at": "q = (0, 1/7, 1/7)", "equivalent_wavevectors": 6, "frequency_cm-1": 35, "speed_km_per_s": 3.1, "lifetime_ps": 12, "percent_of_heat": 3.0}, {"branch": 2, "at": "q = (1/7, 0, 1/7)", "equivalent_wavevectors": 6, "frequency_cm-1": 34, "speed_km_per_s": 3.1, "lifetime_ps": 12, "percent_of_heat": 3.0}, {"branch": 2, "at": "q = (0, 1/7, 1/7)", "equivalent_wavevectors": 6, "frequency_cm-1": 38, "speed_km_per_s": 3.5, "lifetime_ps": 8.0, "percent_of_heat": 2.6}, {"branch": 3, "at": "q = (1/7, 0, 1/7)", "equivalent_wavevectors": 6, "frequency_cm-1": 57, "speed_km_per_s": 4.5, "lifetime_ps": 3.3, "percent_of_heat": 1.8}], "heat_capacity_weighted_anharmonic_linewidth_percent_of_frequency": 3.2, "cubic_forces_at_classical_thermal_displacements_percent_of_harmonic": 19, "four_phonon_percent_of_heat_carrying_phonons_scattering": 14, "tunnelling_percent_of_conductivity": 30}, "structure": {"cell": {"a": 7.521, "c": 6.487}, "sites": [["Ba", "1a", 0, 0, 0], ["Ba", "2d", "1/3", "2/3", 0.102], ["Si", "6g", 0.1713, 0.4068, 0.6103], ["O", "6g", 0.0154, 0.3178, 0.4101], ["O", "6g", 0.0615, 0.3607, 0.8283], ["N", "2d", "1/3", "2/3", 0.5647]], "relaxed_in": "r²SCAN", "starting_structure": "a calculated one from the Materials Project"}, "ground_state": {"method": "r²SCAN", "program": "dft", "energy_above_hull_meV_per_atom": 0, "magnetic_order": "none"}, "notes_on_the_results": {"notes": ["The conductivity would be 12% higher without four-phonon scattering, and unchanged in the relaxation-time approximation.", "Our own correction for the longest sound waves, which phono3py's mesh samples poorly, gives 9% of the conductivity.", "Tunnelling isn't calculated again for the mean values without four-phonon scattering, with one isotope of each element and in grains, but is held at 0.59 W/(m K).", "By the fitted force constants, the lowest optical mode at Γ is 71 cm⁻¹, moving the atoms mostly along c, with 94% of its kinetic energy on Ba (76% on Ba1 and 18% on Ba2); and the lowest mode of the waves that double the cell, at A, is 54 cm⁻¹, moving the atoms mostly perpendicular to c, with 95% of its kinetic energy on Ba (73% on Ba2 and 22% on Ba1).", "A separate calculation of its harmonic spectrum, by frozen waves, found no imaginary mode at its own wavevectors."]}, "run_times": {"this_property": ["Drawing of randomly displaced supercells: 3 s on 4 vCPUs (AMD EPYC).", "r²SCAN single point, 60 runs: from 6 s (69 atoms, 4 k-points) to 28 s (115 atoms, 2×2×2 k-mesh) on 16 vCPUs (AMD EPYC), summing to 12 min.", "r²SCAN single point, 6 runs (2 k-points): from 15 s to 29 s (both of those: 92 atoms) on 4 vCPUs (AMD EPYC), summing to 2.4 min.", "r²SCAN DFPT permittivity and Born charges with their ground state (23 atoms, 36 k-points, further k-points of its own for the field's response): 14 s on 16 vCPUs (AMD EPYC).", "phono3py and FourPhonon, phonon Boltzmann transport with three-phonon scattering and randomly sampled four-phonon processes, after a fit of force constants to given forces (23 atoms, 343 three-phonon q-points): 5.6 min on 16 vCPUs (AMD EPYC).", "Together these used 4.9 vCPU-hours."]}}